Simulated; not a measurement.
{"formula": "HfCo4Si2", "space_group": "P4_2/mnm", "property": "magnetic ground state among collinear orders", "method": {"name": "r²SCAN", "program": "dft", "known_error": "On metals of V to Ni other than oxides and halides in our tests, it told rightly whether a magnet has a net moment or is an antiferromagnet in 82 of 96, made strong magnets' net moments 14% too large on average, and gave moments to 13 of 22 that have no magnetic order. Its competing phases and elements may have used any of our builds. Put on one zero, their energies agreed within 0.13 meV per atom in nine of ten, but about one magnetic run in fifty ended in another state."}, "notes": ["The moments are spins alone, and a site's is that within a sphere whose radius is about 0.4 of its atom's shortest bond.", "The values with spin–orbit coupling rest on a further run, with no atom moved and the spins started along c. All the others leave it out.", "Moments that are too large can reverse the polarisation's sign, as they do in iron.", "r²SCAN puts the magnetic metals Cr, Fe and Co too low in energy beside many of their compounds, so one that has been made can seem unstable, most of all where that element is among its competing phases.", "In our tests r²SCAN made most magnetic metals' net moments too large, a few by over half. A weak moment can be several times too large, and even a large one may not be real."], "caution": "Some of these results are doubtful; see the notes after them.", "structure": {"cell": {"a": 6.831, "c": 3.733}, "sites": [["Hf", "2a", 0, 0, 0], ["Co", "8i", 0.1524, 0.5921, 0], ["Si", "4f", 0.2846, 0.2846, 0]], "relaxed_in": "r²SCAN", "starting_structure": "a calculated one from the Alexandria database"}, "values": {"magnetic_order": "ferromagnetic", "kind_of_order_is_decided_in_this_method": true, "net_moment_μB_per_formula_unit": 5.47, "magnetisation_T": 0.73, "site_moments_μB": {"Co": 1.47}, "spin_polarisation_at_fermi_level_percent": -22, "with_spin_orbit": {"sizes_of_spin_moments_μB": {"Co": 1.45}, "net_spin_moment_μB_per_formula_unit": 5.39}, "without_it_on_the_same_k_points": {"sizes_of_spin_moments_μB": {"Co": 1.46}, "net_spin_moment_μB_per_formula_unit": 5.4}, "list_of_orders": [{"order": "parallel spins", "energy_meV_per_magnetic_atom": 0}, {"order": "spins opposed in none of the Co–Co pairs at 2.43 Å, half at 2.47 Å and half at 4.25 Å", "energy_meV_per_magnetic_atom": 33}, {"order": "spins opposed in none of the Co–Co pairs at 2.43 Å, all at 2.47 Å and all at 4.25 Å", "energy_meV_per_magnetic_atom": 36}, {"order": "spins opposed in 1/4 of the Co–Co pairs at 2.43 Å, 1/4 at 2.47 Å and half at 4.25 Å", "energy_meV_per_magnetic_atom": 47}, {"order": "spins opposed in all of the Co–Co pairs at 2.43 Å, none at 2.47 Å and none at 4.25 Å (1.2 μB on Co)", "energy_meV_per_magnetic_atom": 66}]}, "ground_state": {"method": "r²SCAN", "program": "dft", "energy_above_hull_meV_per_atom": 79}, "notes_on_the_results": {"notes": ["By their coarse meshes of k-points, the list's energies can be several meV off.", "The polarisation is averaged over about 0.1 eV, and is negative since it favours the minority spin.", "This is the lowest state found from 19 collinear starts. The list's distances and energies, per Co, are from rougher runs with fewer k-points, on the structure relaxed from parallel spins. With the two compared states relaxed and with the full k-points, the best other state lies 16.8 meV per Co higher. The list leaves out further states, from +78 up.", "The best other state, which lay at +33 meV per Co in the rougher runs, has relaxed into a structure that differs from the ground state's by a strain of up to 1.8% and shifts of up to 0.05 Å. A start with parallel spins that is relaxed from there reaches no clearly lower form."]}}